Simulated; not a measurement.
{"formula": "PaPu6O12", "space_group": "R-3", "property": "electric field gradients and quadrupole couplings", "method": {"name": "r²SCAN+U (U = 1 eV on Pu)", "program": "dft", "known_error": "In our tests on 74 crystals, none a known magnet or with a U, 83 quadrupole couplings lay typically 10% from the measured ones, but small ones can be far off, and in four salts with nearly degenerate d orbitals Fe's Mössbauer splittings were mostly 1.6 to 3 times too large."}, "notes": ["The gradients are for atoms at rest. Vzz is the tensor's principal value of largest size. A coupling is the size of eQVzz/h, for the isotope's tabulated quadrupole moment Q (Stone, IAEA, INDC(NDS)-0833, 2021). A site's number counts its element's sites in the structure's order.", "Spin–orbit coupling is left out, which can move the gradients at and beside Pa and Pu. In our tests it moved some heavy elements' by next to nothing, and Bi's in Bi₂Se₃ by over half.", "The remaining notes are on the crystal's structure and ground state.", "Few compounds of Pa have been made, so a missing competing phase is likelier than usual.", "r²SCAN+U can choose the wrong magnetic order, or give one to a crystal that really has none."], "caution": "Some of these results are doubtful; see the notes after them.", "structure": {"cell": {"a": 10.262, "c": 9.671}, "sites": [["Pa", "3a", 0, 0, 0], ["Pu", "18f", 0.0444, 0.2533, 0.6504], ["O", "18f", 0.0349, 0.2237, 0.4008], ["O", "18f", 0.0396, 0.2031, 0.891]], "relaxed_in": "r²SCAN+U (U = 1 eV on Pu)", "starting_structure": "a calculated one from the Alexandria database"}, "values": {"sites": {"Pa": {"Vzz_1e21_V_per_m2": null}, "Pu": {"Vzz_1e21_V_per_m2": null}, "O1": {"Vzz_1e21_V_per_m2": 1.13, "asymmetry": 0.6, "Vzz_axis": "at 83° to its shortest bond (to Pu)", "isotope": "17O", "quadrupole_coupling_size_MHz": 0.697, "highest_NQR_line_MHz": 0.197}, "O2": {"Vzz_1e21_V_per_m2": -1.52, "asymmetry": 0.9, "isotope": "17O", "quadrupole_coupling_size_MHz": 0.944, "highest_NQR_line_MHz": 0.254}}}, "ground_state": {"method": "r²SCAN+U", "program": "dft", "energy_above_hull_meV_per_atom": 1, "magnetic_order": "ferromagnetic"}, "notes_on_the_results": {"notes": ["In 10²¹ V/m², Vzz comes out as +72.2 (asymmetry 0.00) at Pa and −29.0 (asymmetry 0.81) at Pu. That isn't given as a value, since the f shell may be partly filled, and this calculation can't be relied on for which of its orbitals are filled.", "By Löwdin's projections, O1's p orbital along the axis of Vzz holds 1.62 electrons, and the two across it 1.62 each on average; O2's p orbital along the axis of Vzz holds 1.60 electrons, and the two across it 1.61 each on average. These counts move charge from anions to cations, so they compare only between sites with like neighbours, and to about 0.03 electron. In our tests an imbalance of under 0.2 electron followed the gradient poorly.", "The gradients are those of the magnetic state, whose order, uneven filling of the orbitals or slight distortion can give a site a gradient or an asymmetry that the structure's symmetry forbids. Where it makes a site's atoms differ, the largest is given. Vzz runs from +1.06 to +1.13 at O1, from ±1.28 to 1.52 at O2 and from −29.0 to +28.3 at Pu. An NQR line leaves out the hyperfine field of that order, which would split it.", "Where the asymmetry is near 1, Vzz's sign and axis say little.", "The remaining notes are on the crystal's structure and ground state.", "The ground state's moments on plutonium are the spins alone, without the orbital moments that spin–orbit coupling brings. The real moments on plutonium, and their order, may be quite different, or they may vanish.", "An order of the f orbitals shifts atoms by up to 0.03 Å, which is averaged out in the structure that is given.", "The electrons with a U may settle in several states, and this is the lowest that a search found in this cell.", "The ground state's Fermi level lies less than 0.1 eV below a gap of about 0.8 eV, with 1 hole between them for every 19 atoms. r²SCAN puts the filled 5f levels of protactinium too high and the empty ones too low, which can close a gap, and then makes its magnetic order unreliable. Such salts are usually insulators, so the real crystal may well have a gap.", "Spin–orbit coupling takes the ground state's density of states at the Fermi level from 0.63 to 0.76 per eV per atom."]}, "run_times": {"this_property": ["r²SCAN+U single point with electric field gradients, 2 runs (19 atoms, spin-polarised): 5.1 min (320 k-points) and 10 min (800 k-points) on 16 vCPUs (Intel Xeon).", "r²SCAN+U single point (19 atoms, 320 k-points, spin-polarised): 3.8 min on 16 vCPUs (Intel Xeon).", "Together these used 5.2 vCPU-hours."]}}